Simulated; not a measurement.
{"formula": "Mg2HgS3", "space_group": "Fdd2", "property": "Bader charges", "method": {"name": "r²SCAN, with Bader's analysis of the density", "program": "our DFT code", "known_error": "In our tests on over 100 crystals, our DFT code's and VASP's mean charges of an element differed by 0.01 e in the median, and by about 0.3 e at most, in perchlorates, where our DFT code's match a calculation with all the electrons."}, "notes": ["Sites are numbered by element in the order of the structure's list, and are given only where an element's atoms differ by 0.05 e or more.", "A Bader charge is not an oxidation state: in a salt it's usually smaller, and in an alloy it also counts how the atoms share the space.", "Our own script averages the atoms' charges, and gives any maximum of the density on a bond between two like atoms of a non-metal or metalloid to those atoms.", "The values leave out spin–orbit coupling.", "The remaining notes are on the crystal's structure and ground state.", "The gap in r²SCAN is typically 20 to 30% too narrow, by our tests."], "values": {"mean_charges_e": {"Mg": 1.68, "Hg": 0.59, "S": -1.31}, "charges_of_unlike_sites_e": {"S1": -1.4, "S2": -1.14, "S3": -1.4}, "mean_basin_volumes_Å3": {"Mg": 6.4, "Hg": 25.2, "S": 34.7}}, "structure": {"cell": {"a": 8.116, "b": 24.353, "c": 11.504}, "sites": [["Mg", "8a", 0, 0, 0], ["Mg", "8a", 0, 0, 0.4986], ["Mg", "16b", 0.0015, 0.1657, 0.4978], ["Hg", "16b", 0.0004, 0.3312, 0.4989], ["S", "16b", 0, 0.2455, 0.3684], ["S", "16b", 0.0102, 0.0811, 0.875], ["S", "16b", 0.0092, 0.4173, 0.8775]], "relaxed_in": "r²SCAN", "starting_structure": "a calculated one from the Alexandria database"}, "ground_state": {"method": "r²SCAN", "program": "our DFT code", "energy_above_hull_meV_per_atom": 34, "magnetic_order": "none"}, "run_times": {"this_property": ["Our DFT code, r²SCAN single point with Bader charges (24 atoms, 96 k-points): 20 s on 16 vCPUs (AMD EPYC)."]}}